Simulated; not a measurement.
{"stack_from_the_bottom_up": "Mo(110) | Al3-terminated Al2Ca(111)", "subject": "The electrical resistance and the adhesion of a clean, sharp join of two conductors, as at the floor of a via in a chip's wiring.", "series": ["Sharp joins with Mo(110) (what changes is the other conductor, and with it the match of the lattices)", "Sharp joins with Al3-terminated Al2Ca(111) (what changes is the other conductor, and with it the match of the lattices)"], "method": {"structure": "Plane-wave PAW r²SCAN in our DFT code, at 0 K, with a smooth cutoff centred on 450 eV and no spin–orbit coupling. The slab has 105 atoms and 84 Å², with vacuum beyond it and a dipole correction. Its crystals share one plane lattice, at which each bulk was relaxed along the normal. Each lead's outer planes keep that bulk's spacing, and the upper ones move as one block. The rest was relaxed with 10 k-points in the plane and 0.2 eV of Gaussian smearing, without spin.", "search": "The learned potentials PET-MAD-XS and PET-MAD proposed forms, in 360 relaxations and short anneals. Those varied each crystal's translation and twin, and the number of each lead's atoms at its face (by whole formula units), which come from or go to its bulk. 2 of 2 independent searches ended within 0.01 J/m² of PET-MAD's lowest. r²SCAN relaxed 1 form, and the lowest that kept both leads' crystals whole is given. The faces, their terminations and orientation, and the repeat were chosen, and not searched. The interfaces were kept sharp, so mixing and reaction weren't tried.", "resistance": "Landauer transmission at zero bias between two semi-infinite perfect crystals, from plane-wave PAW DFT in our DFT code, in r²SCAN, PBEsol and LAK (the meta-GGA of Lebeda, Aschebrock and Kümmel), all on one structure. The junction's potential comes from a slab of 210 atoms, with about 15 Å or more of each crystal, k-points that span 38 Å or more, a Gaussian smearing of 0.1 eV and no search for lower electronic states. Each crystal's potential comes from a bulk run of its own. The plane waves fade out smoothly around 450 eV in r²SCAN, 300 eV in PBEsol and 570 eV in LAK. The conductance per area, G, is averaged over the electrons' energies at 300 K, with the atoms at rest, and is summed over 56 inequivalent k-points in r²SCAN, on a fixed mesh of 18×6. With G₁ and G₂ the perfect crystals' ballistic conductances, the specific resistance is 1/G − (1/G₁ + 1/G₂)/2, a formula that takes the arriving electrons' directions to be randomised. 1 fΩ m² is 10⁻¹⁵ Ω m².", "adhesion": "The work of adhesion parts two materials. A bare lead is left with a perfect, pure face, for which any atoms come from or go to its bulk. Each half keeps the stack's plane lattice, and was shaken and relaxed by r²SCAN, with no search for reconstructions. The energies are single points with 22 k-points and 0.15 eV of smearing, extrapolated to none, each with a search for lower electronic states, which tries other magnetic orders in r²SCAN only. PBEsol and RPBE use r²SCAN's structures, scaled evenly to their own mean volume of the two leads."}, "checks_and_errors": {"resistance": "This method missed its lab check. On sharp joins of 27 pairs of elemental metals, the main method differed from the resistances measured in cold, mostly sputtered multilayers by a factor of 1.8 on average, with 16 too high, and several off by over threefold. A magnet counted by a quarter of the sum of its two spins' resistances. Without the 4 pairs that mix most in those samples the mean factor was 1.6. Where two pairs' measurements differ by over 75%, it ordered them rightly 83% of the time. Through a layer of h-BN it was many orders of magnitude under the one measurement, whose transferred sheet may not have been in clean contact. We found no usable measurement for a conducting liner, a residue or a compound's join. As a second code, SIESTA with TBtrans repeated 88 of our smaller junctions in PBEsol, on the same structures and by the same formula. Of those, 53 had a liner or residue, and 81 were drawn at random. It gave no result on 2 more. It hadn't finished 2 more. Our DFT code's whole resistance differed from SIESTA's by a median 1.9%, and by at most 17%.", "adhesion": "Works of adhesion missed our lab check, on 12 similar pairs, nearly all with Cu. Clean cells at 0 K differed from the measurements, most of which were made hot, by 99% of their size on average (10 too high).", "our_tests_of_these_stacks": "In 12 stacks, longer leads with refined k-points moved the resistance by under 4%, but by 9% through graphene. In eight, denser k-points moved the work by under 1%. Relaxing 4 Å more of each lead moved the work by up to 3%, and the resistance by up to 4% in six joins and by 5, 9 and 21% through three crystalline films. In 12 joins drawn at random, a search of twice the effort from another seed found a form over 0.01 J/m² lower once, by 0.02 J/m². Another orientation can change both values far more. ", "limits": "A real join is often rough, mixed or contaminated. A small repeat has no widely spaced misfit dislocations, and fixes the crystals' orientation and strain."}, "layers_in_r²SCAN": {"lower Mo": {"crystal": "bcc", "surface_cells": 12, "principal_strains_in_the_plane_percent": [1.7, -2.5], "strain_along_the_normal_percent": 0.3}, "upper Al2Ca": {"crystal": "C15", "surface_cells": 3, "principal_strains_in_the_plane_percent": [2.6, -1.7], "strain_along_the_normal_percent": -0.2, "least_angle_between_its_closest_rows_and_those_of_the_crystal_below_deg": 0}, "atoms_added_to_the_lower_and_the_upper_lead's_perfect_face": [0, 0]}, "resistance": {"by_method": {"r²SCAN": {"specific_resistance_fOhm_m2": 1.96, "conductance_per_fOhm_m2": 0.3086, "perfect_crystal's_ballistic_conductance_per_fOhm_m2": {"lower Mo": 1.15, "upper Al2Ca": 0.593}, "percent_of_channels_reflected": {"lower Mo": 73.2, "upper Al2Ca": 48.0}, "percent_that_must_reflect_for_want_of_a_channel_at_the_same_wavevector_of_this_cell": {"lower Mo": 49.0, "upper Al2Ca": 0.0}, "change_in_the_resistance_on_every_other_k_point_percent": 3.2}, "PBEsol": {"specific_resistance_fOhm_m2": 1.86, "conductance_per_fOhm_m2": 0.323, "perfect_crystal's_ballistic_conductance_per_fOhm_m2": {"lower Mo": 1.2, "upper Al2Ca": 0.608}, "percent_of_channels_reflected": {"lower Mo": 73.1, "upper Al2Ca": 46.9}, "percent_that_must_reflect_for_want_of_a_channel_at_the_same_wavevector_of_this_cell": {"lower Mo": 49.0, "upper Al2Ca": 0.0}, "change_in_the_resistance_on_every_other_k_point_percent": 1.1}, "LAK": {"specific_resistance_fOhm_m2": 2.04, "conductance_per_fOhm_m2": 0.3006, "perfect_crystal's_ballistic_conductance_per_fOhm_m2": {"lower Mo": 1.12, "upper Al2Ca": 0.593}, "percent_of_channels_reflected": {"lower Mo": 73.1, "upper Al2Ca": 49.3}, "percent_that_must_reflect_for_want_of_a_channel_at_the_same_wavevector_of_this_cell": {"lower Mo": 47.0, "upper Al2Ca": 0.0}, "change_in_the_resistance_on_every_other_k_point_percent": 3.2}}, "range_across_methods_as_percent_of_their_mean": 9.1, "what_it_adds_to_a_via_of_10_by_10_nm_in_r²SCAN_ohm": 19.6, "specific_resistance_if_the_join_scattered_every_electron_at_random_from_r²SCAN's_leads_fOhm_m2": 1.28}, "adhesion": {"lower Mo | upper Al2Ca": {"work_of_adhesion_J_m2": {"r²SCAN": 3.71, "PBEsol": 3.82, "RPBE": 3.18}, "work_functions_of_the_parted_faces_in_r²SCAN_eV": {"lower half": 4.55, "upper half": 4.37}}}, "with_copper_for_comparison": {"Cu(111) | Mo(110)": {"specific_resistance_fOhm_m2": {"r²SCAN": 1.46, "PBEsol": 1.39, "LAK": 1.53}, "work_of_adhesion_J_m2": {"r²SCAN": 3.58, "PBEsol": 3.82, "RPBE": 2.85}}, "Cu(111) | Al3-terminated Al2Ca(111)": {"specific_resistance_fOhm_m2": {"r²SCAN": 0.969, "PBEsol": 0.907, "LAK": 1.0}, "work_of_adhesion_J_m2": {"r²SCAN": 2.53, "PBEsol": 2.66, "RPBE": 1.96}}}, "bonds_and_charges_in_r²SCAN": {"lower Mo | upper Al2Ca": {"spacing_of_the_two_first_layers_A": 2.15, "their_ranges_of_heights_A": [0.15, 0.16], "pairs_of_the_two_materials": {"Mo-Al": {"shortest_A": 2.61, "within_3.19_A": {"per_nm2": 33.5, "mean_A": 2.77}}, "Mo-Ca": {"shortest_A": 3.75}}, "atoms_at_the_interface": {"lower Mo": {"Mo": {"atoms": 12}}, "upper Al2Ca": {"Al": {"atoms": 9}}}}, "the leads' deeper relaxed planes": {"lower Mo": {"Mo": {"atoms": 24}}, "upper Al2Ca": {"Ca": {"atoms": 6}, "Al": {"atoms": 12}}}}, "structure": {"about": "The relaxed slab. Its first 24 atoms and its next 18 are perfect crystal, which the lower and the upper lead continue.", "cell_A": [[5.551, 0.0, 0.0], [-2.7755, 15.0506, 0.0], [0.0, 0.0, 34.0]], "atoms_A": [["Mo", 3.701, 5.017, 8.734], ["Mo", 2.776, 7.525, 8.734], ["Mo", 1.85, 10.034, 8.734], ["Mo", 0.925, 12.542, 8.734], ["Mo", 2.776, 0.0, 8.734], ["Mo", 1.85, 2.508, 8.734], ["Mo", 0.925, 5.017, 8.734], ["Mo", 0.0, 7.525, 8.734], ["Mo", -0.925, 10.034, 8.734], ["Mo", -1.85, 12.542, 8.734], ["Mo", 0.0, 0.0, 8.734], ["Mo", 4.626, 2.508, 8.734], ["Mo", -0.925, 6.271, 6.5], ["Mo", 3.701, 8.78, 6.5], ["Mo", 2.776, 11.288, 6.5], ["Mo", 1.85, 13.796, 6.5], ["Mo", 3.701, 1.254, 6.5], ["Mo", 2.776, 3.763, 6.5], ["Mo", 1.85, 6.271, 6.5], ["Mo", 0.925, 8.78, 6.5], ["Mo", 0.0, 11.288, 6.5], ["Mo", -0.925, 13.796, 6.5], ["Mo", 0.925, 1.254, 6.5], ["Mo", 0.0, 3.763, 6.5], ["Ca", 0.435, 5.832, 23.844], ["Ca", 3.211, 0.815, 23.844], ["Ca", 3.211, 10.849, 23.844], ["Al", 0.435, 2.485, 24.418], ["Al", 0.435, 12.519, 24.418], ["Al", 3.211, 7.502, 24.418], ["Ca", 3.211, 4.156, 24.992], ["Ca", -2.34, 14.189, 24.992], ["Ca", 0.435, 9.173, 24.992], ["Al", 4.598, 1.651, 26.718], ["Al", -0.953, 11.685, 26.718], ["Al", 1.823, 6.668, 26.718], ["Al", 1.823, 1.651, 26.718], ["Al", 1.823, 11.685, 26.718], ["Al", -0.953, 6.668, 26.718], ["Al", 0.435, 4.16, 26.718], ["Al", 0.435, 14.194, 26.718], ["Al", 3.211, 9.177, 26.718], ["Mo", 0.938, 1.286, 15.494], ["Mo", 0.022, 3.74, 15.467], ["Mo", -0.923, 6.302, 15.342], ["Mo", 3.677, 8.754, 15.432], ["Mo", 2.766, 11.271, 15.349], ["Mo", 1.823, 13.757, 15.404], ["Mo", 3.706, 1.236, 15.403], ["Mo", 2.808, 3.8, 15.414], ["Mo", 1.879, 6.316, 15.41], ["Mo", 0.907, 8.791, 15.363], ["Mo", 0.004, 11.319, 15.441], ["Mo", -0.93, 13.774, 15.362], ["Mo", 1.844, 2.507, 13.212], ["Mo", 0.932, 5.015, 13.213], ["Mo", -0.002, 7.529, 13.179], ["Mo", -0.929, 10.036, 13.197], ["Mo", -1.85, 12.54, 13.181], ["Mo", -0.001, 0.0, 13.211], ["Mo", 4.639, 2.508, 13.216], ["Mo", 3.707, 5.013, 13.194], ["Mo", 2.769, 7.532, 13.179], ["Mo", 1.847, 10.039, 13.182], ["Mo", 0.919, 12.541, 13.179], ["Mo", 2.771, 0.01, 13.197], ["Mo", 2.775, 3.761, 10.977], ["Mo", 1.854, 6.268, 10.968], ["Mo", 0.919, 8.782, 10.962], ["Mo", 0.0, 11.292, 10.966], ["Mo", -0.93, 13.804, 10.967], ["Mo", 0.927, 1.258, 10.976], ["Mo", 0.001, 3.76, 10.974], ["Mo", -0.92, 6.265, 10.968], ["Mo", 3.698, 8.779, 10.965], ["Mo", 2.777, 11.289, 10.964], ["Mo", 1.847, 13.802, 10.97], ["Mo", 3.704, 1.256, 10.977], ["Al", 4.266, 4.953, 17.558], ["Al", 2.199, 0.016, 17.602], ["Al", 1.854, 10.002, 17.499], ["Al", 1.463, 4.862, 17.577], ["Al", 4.957, 0.127, 17.569], ["Al", -0.944, 10.03, 17.547], ["Al", 0.255, 7.396, 17.503], ["Al", 3.105, 2.486, 17.656], ["Al", -2.095, 12.623, 17.496], ["Ca", 3.061, 7.478, 18.928], ["Ca", 0.388, 2.487, 19.211], ["Ca", 0.629, 12.548, 18.93], ["Al", 3.093, 4.145, 19.836], ["Al", -2.182, 14.18, 19.803], ["Al", 0.433, 9.16, 19.752], ["Ca", 0.326, 5.834, 20.397], ["Ca", 3.269, 0.809, 20.459], ["Ca", 3.253, 10.841, 20.375], ["Al", 1.796, 3.323, 22.129], ["Al", 1.864, 13.342, 22.08], ["Al", -0.972, 8.348, 22.092], ["Al", 4.575, 3.333, 22.12], ["Al", -0.906, 13.341, 22.098], ["Al", 1.81, 8.334, 22.059], ["Al", 3.171, 5.842, 22.115], ["Al", 0.458, 0.81, 22.122], ["Al", 0.447, 10.841, 22.083]]}, "run_times": ["r²SCAN relaxation of a bulk crystal, in our DFT code (1 atoms): 4 s on 8 vCPUs (AMD EPYC).", "r²SCAN relaxation of a bulk crystal, in our DFT code (6 atoms): 6 s on 16 vCPUs (AMD EPYC).", "r²SCAN relaxation of the bulk crystals on their common plane lattice, in our DFT code (6 atoms): 33 s on 16 vCPUs (AMD EPYC).", "search for the stack's forms with the learned potentials PET-MAD-XS and PET-MAD, 2 runs (105 atoms): 542 to 585 s each on 16 vCPUs (AMD EPYC).", "r²SCAN relaxation of the stack, in our DFT code (105 atoms): 230 s on 16 vCPUs (AMD EPYC).", "r²SCAN single point, in our DFT code, 3 runs (45 to 105 atoms): 193 to 3,578 s each on 16 vCPUs (AMD EPYC, Intel Xeon).", "r²SCAN relaxation of one of the parted halves, in our DFT code, 2 runs (45 to 60 atoms): 57 to 215 s each on 16 vCPUs (Intel Xeon).", "PBEsol relaxation of a bulk crystal, in our DFT code (1 atoms): 6 s on 8 vCPUs (AMD EPYC).", "PBEsol relaxation of a bulk crystal, in our DFT code (6 atoms): 12 s on 16 vCPUs (Intel Xeon).", "PBEsol single point, in our DFT code, 3 runs (45 to 105 atoms): 220 to 863 s each on 16 vCPUs (AMD EPYC, Intel Xeon).", "RPBE relaxation of a bulk crystal, in our DFT code (1 atoms): 6 s on 8 vCPUs (AMD EPYC).", "RPBE relaxation of a bulk crystal, in our DFT code (6 atoms): 23 s on 16 vCPUs (Intel Xeon).", "RPBE single point, in our DFT code, 3 runs (45 to 105 atoms): 134 to 1,696 s each on 16 vCPUs (AMD EPYC, Intel Xeon).", "r²SCAN transmission in our DFT code (210 atoms): 134 s on one H100.", "PBEsol transmission in our DFT code (210 atoms): 109 s on one H100.", "LAK transmission in our DFT code (210 atoms): 175 s on one H100."]}